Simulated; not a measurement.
{"formula": "AgHgAsS3", "space_group": "Cc", "property": "band gap under pressure", "method": {"name": "r²SCAN, from cells of slightly less and more volume with the shape and atoms relaxed, at 0 K", "program": "dft", "known_error": "In our tests of r²SCAN on nine mostly stiff crystals without moments, the gap's dE/d ln V was on average 1.0 eV from the measured one and its dE/dP 7 meV per GPa, though a soft crystal's error per GPa can be many times that."}, "notes": ["The slopes leave out spin–orbit coupling, which can change them.", "The remaining notes are on the crystal's structure and ground state.", "r²SCAN puts Cu's and Ag's filled d levels too high, so such a compound's gap is typically 0.6 to 1.1 eV too narrow, and can close."], "values": {"gap_slope_with_pressure_meV_per_GPa": -32.7, "gap_slope_with_log_volume_eV": 1.14, "least_direct_gap_slope_with_log_volume_eV": 1.72, "hydrostatic_bulk_modulus_GPa": 34.9}, "structure": {"cell": {"a": 6.701, "b": 11.339, "c": 7.848, "beta": 114.13}, "sites": [["Ag", "4a", 0, 0.0195, 0], ["Hg", "4a", 0.0231, 0.3189, 0.5332], ["As", "4a", 0.0278, 0.3528, 0.0485], ["S", "4a", 0.3953, 0.375, 0.1936], ["S", "4a", 0.4268, 0.0093, 0.1742], ["S", "4a", 0.469, 0.2855, 0.7377]], "relaxed_in": "r²SCAN", "starting_structure": "a measured one from the Crystallography Open Database"}, "ground_state": {"method": "r²SCAN", "program": "dft", "energy_above_hull_meV_per_atom": 4, "band_gap_eV": 1.51, "band_gap_with_spin_orbit_eV": 1.51, "magnetic_order": "none"}, "notes_on_the_results": {"notes": ["With 2% less and more volume (steps of 0.02 in ln V), and the shape and atoms relaxed, the pressure changes by +0.73 and −0.66 GPa, which is a bulk modulus of 34.9 GPa. Each 1% of volume changes a by 0.20%, b by 0.23% and c by 0.39%, and the angles too.", "The r²SCAN gap changes by −24 meV when squeezed and by +21 meV when stretched, so dE/d ln V is 1.14 eV and dE/dP is −32.7 meV per GPa.", "The least direct gap changes by −35 meV when squeezed and by +34 meV when stretched, so its dE/d ln V is 1.72 eV and its dE/dP is −49.4 meV per GPa."]}, "run_times": {"this_property": ["r²SCAN relaxation in a fixed cell, 9 runs (12 atoms, 180 k-points): from 25 s (2 steps) to 66 s (7 steps) on 16 vCPUs (AMD EPYC), summing to 7.1 min.", "r²SCAN single point with band energies, 3 runs (12 atoms, 36 k-points, bands at 58 k-points): 32 to 39 s each on 4 vCPUs (AMD EPYC), summing to 1.8 min.", "Together these used 2.0 vCPU-hours."]}}